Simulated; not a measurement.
{"formula": "Zn3Ga2Sn", "space_group": "C2/m", "property": "Bader charges", "method": {"name": "r²SCAN, with Bader's analysis of the density", "program": "our DFT code", "known_error": "In our tests on over 100 crystals, our DFT code's and VASP's mean charges of an element differed by 0.01 e in the median, and by about 0.3 e at most, in perchlorates, where our DFT code's match a calculation with all the electrons."}, "notes": ["A Bader charge is not an oxidation state: in a salt it's usually smaller, and in an alloy it also counts how the atoms share the space.", "Our own script averages the atoms' charges, and gives any maximum of the density on a bond between two like atoms of a non-metal or metalloid to those atoms.", "Electrons between the atoms, as in an electride, count as an atom's unless the density has a maximum there.", "The values leave out spin–orbit coupling.", "The remaining notes are on the crystal's structure and ground state.", "r²SCAN puts grey tin, the reference for Sn, about 0.1 eV per atom too far below white tin, the metal (against the real difference in Mehl et al., arXiv:2010.07168). So a metal's formation energy can be about 0.1 eV too high for each Sn atom, as our fit to measured intermetallics also finds, with a wide scatter. That changes its energy above the hull only where elemental Sn is a competing phase."], "caution": "The crystal's structure or ground state is in some doubt; see the notes after the results.", "structure": {"cell": {"a": 11.819, "b": 3.876, "c": 10.765, "beta": 115.78}, "sites": [["Zn", "4i", 0.049, 0, 0.4064], ["Zn", "4i", 0.2908, 0, 0.5972], ["Zn", "4i", 0.3758, 0, 0.4026], ["Ga", "4i", 0.2094, 0, 0.7891], ["Ga", "4i", 0.5241, 0, 0.7856], ["Sn", "4i", 0.1273, 0, 0.009]], "relaxed_in": "r²SCAN", "starting_structure": "a calculated one from the Alexandria database"}, "values": {"mean_charges_e": {"Zn": 0.01, "Ga": -0.07, "Sn": 0.11}, "mean_basin_volumes_Å3": {"Zn": 15.3, "Ga": 19.3, "Sn": 26.3}}, "ground_state": {"method": "r²SCAN", "program": "our DFT code", "energy_above_hull_meV_per_atom": 105, "magnetic_order": "none"}, "notes_on_the_results": {"notes": ["The remaining notes are on the crystal's structure and ground state.", "The crystal's relaxation moved far from the starting structure."]}, "run_times": {"this_property": ["Our DFT code, r²SCAN single point with Bader charges (12 atoms, 432 k-points): 24 s on 16 vCPUs (AMD EPYC)."]}}